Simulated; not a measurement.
{"formula": "MgAg3Sn2", "space_group": "Cmcm", "property": "electric field gradients and quadrupole couplings", "method": {"name": "r²SCAN", "program": "dft", "known_error": "In our tests on 74 crystals, 83 quadrupole couplings of various elements lay typically 10% from the measured ones, and within 25% four times in five, though small ones can be far off."}, "notes": ["The gradients are for atoms at rest. Vzz is the tensor's principal value of largest size. A coupling is the size of eQVzz/h, for the isotope's tabulated quadrupole moment Q (Stone, IAEA, INDC(NDS)-0833, 2021). A site's number counts its element's sites in the structure's order.", "Spin–orbit coupling is left out, which can move the gradients at and beside Sn. In our tests it moved some heavy elements' by next to nothing, and Bi's in Bi₂Se₃ by over half.", "The remaining notes are on the crystal's structure and ground state.", "r²SCAN puts grey tin, the reference for Sn, about 0.1 eV per atom too far below white tin, the metal (against the real difference in Mehl et al., arXiv:2010.07168). So a metal's formation energy can be about 0.1 eV too high for each Sn atom, as our fit to measured intermetallics also finds, with a wide scatter. That changes its energy above the hull only where elemental Sn is a competing phase."], "caution": "Some of these results are doubtful; see the notes after them.", "values": {"sites": {"Mg": {"Vzz_1e21_V_per_m2": -1.27, "asymmetry": 0.52, "Vzz_axis": "along b", "isotope": "25Mg", "quadrupole_coupling_size_MHz": 6.1, "highest_NQR_line_MHz": 1.75}, "Ag1": {"Vzz_1e21_V_per_m2": 5.49, "asymmetry": 0.73}, "Ag2": {"Vzz_1e21_V_per_m2": 6.01, "asymmetry": 0.61}, "Sn": {"Vzz_1e21_V_per_m2": -8.65, "asymmetry": 0.94}}}, "structure": {"cell": {"a": 10.259, "b": 8.819, "c": 5.639}, "sites": [["Mg", "4c", 0, 0.2798, 0.25], ["Ag", "4a", 0, 0, 0], ["Ag", "8e", 0.3449, 0, 0], ["Sn", "8g", 0.1662, 0.7876, 0.25]], "relaxed_in": "r²SCAN", "starting_structure": "a calculated one from the Alexandria database"}, "ground_state": {"method": "r²SCAN", "program": "dft", "energy_above_hull_meV_per_atom": 118, "magnetic_order": "none"}, "notes_on_the_results": {"notes": ["At Ag1, Ag2 and Sn, a coarser mesh of k-points may change the gradient by up to a quarter, or by 0.04 × 10²¹ V/m² where it is small.", "Where the asymmetry is near 1, Vzz's sign and axis say little."]}, "run_times": {"this_property": ["r²SCAN single point with electric field gradients, 2 runs (12 atoms): 15 s (360 k-points) and 27 s (800 k-points) on 16 vCPUs (Intel Xeon)."]}}